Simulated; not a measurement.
{"formula": "BaZnOSe", "space_group": "Cmcm", "property": "lattice thermal conductivity", "of": {"temperature_K": 300}, "method": {"name": "the phonons' Boltzmann equation with three-phonon, four-phonon and isotope scattering, and wave-like tunnelling between branches, on forces from r²SCAN", "program": "The DFT code, phono3py 4.13 and FourPhonon 1.3, with our own scripts for the force constants", "known_error": "In our test of r²SCAN near 300 K on 7 crystals with such strongly damped phonons, it was typically a factor of 1.4 from the measured value, and mostly too low."}, "notes": ["The crystal is taken as perfectly ordered, and any mixing of its elements on one kind of site, as in a solid solution, would usually lower the conductivity, and greatly if their masses differ widely.", "The conductivity is a mean over directions, for the perfect lattice as it is at 0 K, whether or not that survives to this temperature.", "The force constants were fitted to the forces in 140 randomly displaced supercells, with Born charges found by perturbation theory with r²SCAN.", "The strongest bonds set the cubic forces' share, which says little of a loosely held atom.", "The carriers' medians are weighted by the heat that each mode carries, and that of the free path needn't be the product of the other two. These medians follow whichever modes still carry the heat, so more scattering can raise them.", "The carriers' speed along a direction is only its part that way, and the figures that name no direction are of the mean.", "Branches are counted from the lowest at each wavevector.", "The phonons' mesh has 1,350 wavevectors, and a listed mode's share of the heat is that of all its equivalent wavevectors together. The modes nearest Γ also stand for the longer waves that the mesh misses, so their shares, and those of the lowest frequencies, depend on the mesh. The four-phonon rates are sampled at random, so the lifetime and share of a mode that is scattered mostly that way can be far off.", "Tunnelling between branches is in the conductivity, and is left out of the shares of the heat and of the medians.", "Wavevectors q are in the reciprocal axes of the conventional cell. After ≡ comes the shortest equivalent one.", "The remaining notes are on the crystal's structure and ground state.", "The gap of an oxide of Zn, Cd, In or tetravalent Sn in r²SCAN is often half the real one."], "caution": "Some of these results are doubtful; see the notes after them.", "values": {"conductivity_W_per_m_K": 2.2, "conductivity_by_axis_W_per_m_K": {"a": 2.1, "b": 1.5, "c": 2.9}, "isotopically_pure_conductivity_W_per_m_K": 2.2, "conductivity_in_100_nm_grains_W_per_m_K": 1.8, "conductivity_by_axis_within_one_100_nm_grain_W_per_m_K": {"a": 1.7, "b": 1.1, "c": 2.5}, "frequency_below_which_heat_is_carried_in_100_nm_grains_cm-1": {"50%": 60, "90%": 213}, "percent_of_heat_by_the_lowest_three_branches_in_100_nm_grains": 59, "lattice_thermal_diffusivity_mm2_per_s": 1.2, "isochoric_heat_capacity_MJ_per_m3_K": 1.83, "heat_carriers": {"median_free_path_nm": 11, "median_speed_km_per_s": 2.1, "median_lifetime_ps": 5.2, "percent_of_heat_capacity_that_carries_half_the_heat": 2.1}, "heat_carriers_along_the_best_direction": {"median_speed_km_per_s": 1.9, "median_lifetime_ps": 3.4, "percent_of_heat_capacity_that_carries_half_the_heat": 3.1}, "heat_carriers_along_the_worst_direction": {"median_speed_km_per_s": 1.8, "median_lifetime_ps": 9.9, "percent_of_heat_capacity_that_carries_half_the_heat": 0.29}, "frequency_below_which_heat_is_carried_cm-1": {"50%": 50, "90%": 186}, "percent_of_heat_by_frequency_cm-1": {"0 to 50": 49, "50 to 100": 29, "100 to 150": 9, "150 to 200": 4, "200 to 250": 3, "250 to 300": 2, "over 300": 3}, "percent_of_heat_by_branch": {"1": 23, "2": 25, "3": 19, "4": 4, "5": 3, "6": 1, "7 to 24": 25}, "modes_that_carry_the_most_heat": [{"branch": 2, "at": "q = (0, 0, 1/9)", "equivalent_wavevectors": 2, "frequency_cm-1": 13, "speed_km_per_s": 2.2, "lifetime_ps": 130, "percent_of_heat": 2.5}, {"branch": 2, "at": "q = (1/15, 1/5, 0)", "equivalent_wavevectors": 4, "frequency_cm-1": 15, "speed_km_per_s": 2.1, "lifetime_ps": 89, "percent_of_heat": 2.2}, {"branch": 1, "at": "q = (0, 1/5, 0)", "equivalent_wavevectors": 2, "frequency_cm-1": 11, "speed_km_per_s": 2.1, "lifetime_ps": 160, "percent_of_heat": 2.2}, {"branch": 3, "at": "q = (0, 1/5, 0)", "equivalent_wavevectors": 2, "frequency_cm-1": 19, "speed_km_per_s": 3.7, "lifetime_ps": 52, "percent_of_heat": 2.1}, {"branch": 3, "at": "q = (1/15, 0, 0)", "equivalent_wavevectors": 2, "frequency_cm-1": 24, "speed_km_per_s": 4.4, "lifetime_ps": 25, "percent_of_heat": 1.7}, {"branch": 1, "at": "q = (1/15, 1/5, 1/9)", "equivalent_wavevectors": 8, "frequency_cm-1": 20, "speed_km_per_s": 2.1, "lifetime_ps": 28, "percent_of_heat": 1.3}, {"branch": 3, "at": "q = (1/15, 1/5, 1/9)", "equivalent_wavevectors": 8, "frequency_cm-1": 39, "speed_km_per_s": 3.8, "lifetime_ps": 8.4, "percent_of_heat": 1.3}, {"branch": 3, "at": "q = (1/15, 1/5, 0)", "equivalent_wavevectors": 4, "frequency_cm-1": 33, "speed_km_per_s": 4.4, "lifetime_ps": 11, "percent_of_heat": 1.2}], "heat_capacity_weighted_anharmonic_linewidth_percent_of_frequency": 4.6, "cubic_forces_at_classical_thermal_displacements_percent_of_harmonic": 22, "four_phonon_percent_of_heat_carrying_phonons_scattering": 19, "tunnelling_percent_of_conductivity": 10}, "structure": {"cell": {"a": 4.082, "b": 13.255, "c": 6.187}, "sites": [["Ba", "4c", 0, 0.3977, 0.25], ["Zn", "4c", 0, 0.0932, 0.25], ["O", "4a", 0, 0, 0], ["Se", "4c", 0, 0.6934, 0.25]], "relaxed_in": "r²SCAN", "starting_structure": "a calculated one from the Open Quantum Materials Database"}, "ground_state": {"method": "r²SCAN", "program": "dft", "energy_above_hull_meV_per_atom": 25, "magnetic_order": "none"}, "notes_on_the_results": {"notes": ["The conductivity would be 27% higher without four-phonon scattering, and unchanged in the relaxation-time approximation.", "Our own correction for the longest sound waves, which phono3py's mesh samples poorly, gives 9% of the conductivity.", "The grains' walls are taken to scatter every phonon. The conductivity in grains includes 0.22 W/(m K) of tunnelling, which was calculated again with the walls' scattering added to the modes' widths. The values by axis within one grain include tunnelling.", "Tunnelling isn't calculated again for the mean values without four-phonon scattering and with one isotope of each element, but is held at 0.22 W/(m K).", "By the fitted force constants, the lowest optical mode at Γ is 56 cm⁻¹, with 55% of its kinetic energy on O, 25% on Zn and 12% on Se; and the lowest mode of the waves that double the cell, at the zone-boundary point q = (1, 0, 0) ≡ (0, 1, 0), is 34 cm⁻¹, moving the atoms mostly along c, with 44% of its kinetic energy on Zn, 36% on O and 18% on Ba. Under 40 cm⁻¹ the fit can be off by tens of cm⁻¹, and can hide a weak instability. A mode can be low because its atoms are heavy, so these shares needn't show which atom is held most loosely.", "At 300 K its phonons are strongly damped. Heat then also shifts their frequencies, which is left out, and can change the value by a third or more.", "A separate calculation of its harmonic spectrum, by frozen waves, found no imaginary mode at its own wavevectors."]}, "run_times": {"this_property": ["Drawing of randomly displaced supercells: 2 s on 4 vCPUs (AMD EPYC).", "r²SCAN single point, 142 runs: from 9 s (24 atoms, 4 k-points) to 34 s (40 atoms, 2×2×2 k-mesh) on 4 vCPUs (AMD EPYC), summing to 44 min.", "r²SCAN single point, 2 runs (40 atoms, 10 k-points): 8 to 13 s each on 16 vCPUs (AMD EPYC).", "r²SCAN DFPT permittivity and Born charges with their ground state (8 atoms, 120 k-points, further k-points of its own for the field's response): 16 s on 16 vCPUs (AMD EPYC).", "phono3py and FourPhonon, phonon Boltzmann transport with three-phonon scattering and randomly sampled four-phonon processes, after a fit of force constants to given forces (8 atoms, 1,350 three-phonon q-points): 3.8 min on 16 vCPUs (AMD EPYC).", "Together these used 4.1 vCPU-hours."]}}